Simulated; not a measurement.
{"formula": "C6H16I2N2Pt", "space_group": "C2/c", "property": "Bader charges", "method": {"name": "r²SCAN+rVV10, with Bader's analysis of the density", "program": "our DFT code", "known_error": "In our tests on over 100 crystals, our DFT code's and VASP's mean charges of an element differed by 0.01 e in the median, and by about 0.3 e at most, in perchlorates, where our DFT code's match a calculation with all the electrons."}, "notes": ["A Bader charge is not an oxidation state: in a salt it's usually smaller, and in an alloy it also counts how the atoms share the space.", "Our own script averages the atoms' charges, and gives any maximum of the density on a bond between two like atoms of a non-metal or metalloid to those atoms.", "The values leave out spin–orbit coupling.", "The remaining notes are on the crystal's structure and ground state.", "In a crystal of molecules, the gap in r²SCAN+rVV10 was typically 35 to 45% narrower than by G₀W₀ in our tests.", "With spin–orbit coupling a gap in r²SCAN+rVV10 is usually too narrow, so it needn't be nearer the real one than the gap without."], "values": {"mean_charges_e": {"N": -1.01, "H": 0.05, "Pt": 0.29, "C": 0.27, "I": -0.35}, "mean_basin_volumes_Å3": {"N": 7.8, "H": 6.4, "Pt": 22.4, "C": 8.4, "I": 47.2}}, "structure": {"cell": {"a": 7.873, "b": 14.742, "c": 10.361, "beta": 107.13}, "sites": [["N", "8f", 0.1692, 0.0877, 0.3488], ["H", "8f", 0.0197, 0.173, 0.1071], ["H", "8f", 0.1043, 0.467, 0.6876], ["H", "8f", 0.0948, 0.347, 0.6599], ["H", "8f", 0.1459, 0.2311, 0.34], ["H", "8f", 0.1325, 0.0675, 0.5412], ["H", "8f", 0.1696, 0.4802, 0.4798], ["H", "8f", 0.1851, 0.3609, 0.4608], ["H", "8f", 0.2273, 0.3927, 0.8167], ["Pt", "4e", 0, 0.9814, 0.25], ["C", "8f", 0.0586, 0.1716, 0.3216], ["C", "8f", 0.1794, 0.4039, 0.708], ["C", "8f", 0.241, 0.0777, 0.4972], ["I", "8f", 0.2188, 0.1456, 0.874]], "relaxed_in": "r²SCAN+rVV10", "starting_structure": "a measured one from the Crystallography Open Database"}, "ground_state": {"method": "r²SCAN+rVV10", "program": "our DFT code", "energy_above_hull_meV_per_atom": 143, "magnetic_order": "none"}, "run_times": {"this_property": ["Our DFT code, r²SCAN+rVV10 single point with Bader charges (54 atoms, 80 k-points): 29 s on 16 vCPUs (AMD EPYC)."]}}